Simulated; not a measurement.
{"formula": "KBa2PuO6", "space_group": "P2_1/c", "property": "magnetic ground state among collinear orders", "method": {"name": "r²SCAN", "program": "dft", "known_error": "On compounds of Ce, Yb and the actinides in our tests, it told rightly whether a magnet has a net moment or is an antiferromagnet in 29 of 41, and gave moments to 30 of 43 that have no magnetic order."}, "notes": ["The moments are spins alone, and a site's is that within a sphere whose radius is about 0.4 of its atom's shortest bond.", "A label such as O1 counts that element's sites, in the structure's order.", "The values with spin–orbit coupling rest on a further run, with no atom moved and the spins started along c. All the others leave it out. A small change in an actinide's spin doesn't show that the coupling matters little.", "A partly filled 5f shell has several states in r²SCAN, and a calculation can end in one that is up to 0.1 eV per atom above the lowest, with another gap and another ranking of the magnetic orders.", "The moments on plutonium are the spins alone, without the orbital moment, which opposes the spin and is usually as large or larger. The real moments on plutonium, and their order, may be quite different, or they may vanish.", "r²SCAN puts the filled 5f levels of plutonium too high and the empty ones too low, so the real gap may be much wider than r²SCAN's, as it was by 1.5 to 2 eV in our tests of three dioxides.", "With spin–orbit coupling a gap in r²SCAN is usually too narrow, so it needn't be nearer the real one than the gap without."], "caution": "Some of these results are doubtful; see the notes after them.", "structure": {"cell": {"a": 6.22, "b": 6.435, "c": 10.776, "beta": 125}, "sites": [["K", "2a", 0, 0, 0], ["Ba", "4e", 0.2336, 0.0462, 0.7457], ["Pu", "2d", 0.5, 0, 0.5], ["O", "4e", 0.1994, 0.1715, 0.4597], ["O", "4e", 0.266, 0.7476, 0.4318], ["O", "4e", 0.3891, 0.0513, 0.2877]], "relaxed_in": "r²SCAN", "starting_structure": "a calculated one from the Alexandria database"}, "values": {"magnetic_order": "ferromagnetic", "kind_of_order_is_decided_in_this_method": false, "net_moment_μB_per_formula_unit": 1.0, "magnetisation_T": 0.066, "site_moments_μB": {"Pu": 1.17, "O1": -0.06, "O2": -0.07, "O3": -0.06}, "with_spin_orbit": {"sizes_of_spin_moments_μB": {"Pu": 1.07}, "net_spin_moment_μB_per_formula_unit": 0.97}, "without_it_on_the_same_k_points": {"sizes_of_spin_moments_μB": {"Pu": 1.17}, "net_spin_moment_μB_per_formula_unit": 1.0}}, "ground_state": {"method": "r²SCAN", "program": "dft", "energy_above_hull_meV_per_atom": 0}, "notes_on_the_results": {"notes": ["The lowest orders that were compared lie within 1 meV per magnetic atom of each other, so in this method the crystal would order only below about 10 K, if at all, unless other pairs of spins couple more strongly.", "The magnetic order is undecided, since the lowest states are too close to rank with confidence. One of them has opposed spins and no net moment, and the values are for another.", "This is the lowest state found from nine collinear starts. With the full k-points, and relaxed only where that promised a gain, the best other state, in which the share of Pu–Pu pairs that are opposed is none at 6.22 Å, half at 6.28 Å and all at 6.43 Å, lies within 0.1 meV per Pu of it. The gap depends on the order: in r²SCAN and on the same k-points, another state, with opposed spins and no net moment, has a gap that is 0.05 eV wider."]}}